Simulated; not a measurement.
{"what": "Decomposition of Al(N(CH3)2)2(CH3O) in the gas", "formula": "AlC5H15N2O", "about": "The first step by which one uncharged molecule falls into two, in the gas, which competes with atomic layer deposition. Routes of several steps, chains of radicals, reactions between molecules and those on surfaces weren't searched, and any of them can be far faster. The molecule is a precursor, a co-reactant or a possible by-product of a cycle that deposits a conductor, and may never have been made. Formulas show which atoms are joined, and no multiple bonds.", "method": {"program": "The DFT code, in Gaussian basis sets, with all electrons and scalar relativity (X2C), but for the values that are marked as in plane waves.", "search": "The learned potential OrbMol-v2 searched each species' shapes, conformers and spins. It also ranked the breaking of every bond outside a ring, and the usual eliminations, in which an atom or group moves through a ring of up to six to another that then leaves. It sought the saddles of up to six with low products. DFT followed the loss of each ligand from a metal, and what the potential found likeliest of the rest. Retro-ene steps, those that break two bonds of a ring, and most within one alkyl group weren't searched.", "structures": "The lowest few forms of each low spin, and the saddles, were relaxed in PBE0-D3(BJ), which also gave the harmonic vibrations. That used x2c-TZVPPall on C and H, and the energies' basis on other atoms.", "energies": "Single points on those structures, each with a search for lower electronic states, in x2c-TZVPPall (quadruple zeta from K on) with added diffuse functions, and with no counterpoise correction. Open shells are unrestricted, and so is a singlet where that lowers it. Each species has the spin that is lowest in ωB97M-V, which is the main method, and a saddle has the molecule's. ωB97M(2) is a double hybrid, which can fail badly for a partly filled d shell.", "CCSD(T)": "On restricted Hartree–Fock orbitals, in x2c-TZVPPall, plus MP2's change on going to x2c-QZVPPall with added diffuse functions. Hf to Hg instead have cc-pwCVTZ-PP and cc-pwCVQZ-PP, with core potentials. The valence is correlated, with any shells just under it. It isn't extrapolated to a complete basis.", "plane_waves": "Four functionals that are used on metals' surfaces are shown for comparison, and enter no rate. They are PAW single points on the same structures and spins, with 10 Å or more between periodic images, and cutoffs centred on 510 or 570 eV. RPBE has no dispersion, and optB88-vdW is close kin to rev-vdW-DF2, so their agreement shows little.", "thermal_terms": "An ideal gas of rigid rotors with unscaled harmonic vibrations, in one conformer. The entropy of modes under about 100 cm⁻¹ is damped by Grimme's formula. All the methods share these terms, and the spin–orbit shift.", "charges_and_bond_orders": "Intrinsic charges come from the DFT code's own form of intrinsic atomic orbitals, and bond orders are Wiberg–Mayer indices in similar orbitals.", "rates": "A channel with a saddle has transition-state theory's rate, with no tunnelling. One without is a rough ceiling, as no path was calculated: the equilibrium constant, times the rate at which its products would rejoin at every collision of hard spheres 5 Å across. That ceiling and kT/h cap every channel. A barrier to rejoining, a change of spin or the need to line up can make the real rate lower by powers of ten. Each is then slowed to 100 Pa of N2 by Lindemann and Hinshelwood's formula, with strong collisions and harmonic states. They're forward rates alone, and an error of 10 kJ/mol changes one 8-fold at 300 °C. The shared entropies' error can be tenfold too, and isn't in the spread."}, "check_against_measurements": "A check on 9 measured activation energies (of β-hydride elimination from alkyls of B, Al and Ga, and of the decay of SiH4, Si2H6 and GeH4) missed its marks, as only 5 gave a saddle in PBE0. With ωB97M-V added for such saddles, 9 of the same cases give one, and ωB97M-V is off by a mean of 10 kJ/mol (6.3%), and most on Si2H6, whose saddle lies under its products. Its changes between like molecules are 83% off, and too few are clear for a verdict. On 36 measured main-group bond enthalpies (nearly all to H, halogens or alkyls, and none of them to Ga or In), ωB97M-V is off by a mean of 10 kJ/mol (3.1%), and passes the marks that were set beforehand. Those had too few cases like this molecule's fastest channel to check it. Against 5 measured rates of silanes' and aluminium alkyls' eliminations at high pressure, the rates were off by a mean factor of 18.1 in ωB97M-V, 19.8 in PBE0-D3(BJ) and 86.0 in r²SCAN-D4. As free-energy barriers, in ωB97M-V, 8 differences between them of over 0.2 eV (0.68 on average) were 29% off, and 100% had the right sign. So ωB97M-V missed our pass mark (tenfold, with differences under 50% off and 85% right in sign). No transition metal's rate was checked, nor the slowing at low pressure.", "searched": {"starts_of_the_molecule": 36, "channels_ranked_by_the_learned_potential": 13, "saddles_sought": 6, "saddles_that_it_found": 6}, "channels": [{"reaction": "Al(N(CH3)2)2(CH3O) → AlH(N(CH3)2)(CH3O) + CH3NCH2", "how": "H moves from C to Al through a ring of 4 atoms, and the bond between that Al and N breaks", "products_less_the_molecule": {"enthalpy_at_298_K_kJ_per_mol": {"ωB97M-V": 162.4, "PBE0-D3(BJ)": 171.0, "r²SCAN-D4": 166.6, "ωB97M(2)": 160.6, "CCSD(T)": 160.2}, "agreement": "They agree on its sign, and span 11 kJ/mol, or 7% of ωB97M-V's.", "the_same_in_plane_waves": {"rev-vdW-DF2": 148.3, "r²SCAN+rVV10": 168.7, "optB88-vdW": 149.2, "RPBE": 115.1}, "PBE0-D3(BJ)_entropy_at_298_K_and_1_bar_J_per_mol_K": 168}, "saddle": {"notes": "It's the lowest of 32 tries with the learned potential, refined in PBE0-D3(BJ). Only the potential's own saddle, which lies close by, was followed downhill to both sides.", "over_the_molecule": {"enthalpy_at_298_K_kJ_per_mol": {"ωB97M-V": 177.6, "PBE0-D3(BJ)": 170.7, "r²SCAN-D4": 160.1, "ωB97M(2)": 181.3, "CCSD(T)": 180.7}, "agreement": "They agree on its sign, and span 21 kJ/mol, or 12% of ωB97M-V's.", "the_same_in_plane_waves": {"rev-vdW-DF2": 153.8, "r²SCAN+rVV10": 159.4, "optB88-vdW": 154.0, "RPBE": 154.2}, "PBE0-D3(BJ)_entropy_at_298_K_and_1_bar_J_per_mol_K": -1}, "in_PBE0-D3(BJ)": {"imaginary_wavenumber_cm⁻¹": 541, "breaking": [{"bond": "C–H", "length_Å": 1.771, "PBE0_order": 0.27}, {"bond": "Al–N", "length_Å": 1.964, "PBE0_order": 0.42}], "forming": [{"bond": "Al–H", "length_Å": 1.717, "PBE0_order": 0.48}], "atoms_Å": "Al 0.000 0.000 0.000; C 0.340 -0.371 -2.829; H 1.242 -0.684 -3.374; H -0.250 0.248 -3.525; H -0.244 -1.267 -2.612; N 0.671 0.328 -1.619; C 1.484 1.494 -1.855; H 1.743 1.988 -0.914; H 2.427 1.234 -2.356; H 0.977 2.238 -2.490; C -2.110 -0.161 0.721; H -1.072 -1.337 -0.101; H -3.043 -0.560 0.318; H -1.778 -0.586 1.664; N -1.638 1.018 0.374; C -2.277 1.655 -0.763; H -1.911 1.249 -1.714; H -3.363 1.531 -0.726; H -2.049 2.720 -0.750; C 2.227 -0.495 1.644; H 2.188 -1.507 2.065; H 2.835 -0.539 0.731; H 2.752 0.143 2.362; O 0.947 0.007 1.412"}}, "forward_rate_at_300_°C": {"log10_per_s_in_100_Pa_of_N2": {"ωB97M-V": -3.3, "PBE0-D3(BJ)": -2.7, "r²SCAN-D4": -1.7, "ωB97M(2)": -3.7, "CCSD(T)": -3.6}, "in_ωB97M-V": {"at_high_pressure": {"log10_per_s": -3.3, "Arrhenius_energy_kJ_per_mol": 179, "log10_of_the_prefactor_per_s": 13.0}, "log10_of_the_share_of_10_Pa_of_this_reactant_that_this_step_alone_would_split_at_equilibrium": -0.9}}}, {"reaction": "Al(N(CH3)2)2(CH3O) → AlH(N(CH3)2)2 + HCHO", "how": "H moves from C to Al through a ring of 4 atoms, and the bond between that Al and O breaks", "products_less_the_molecule": {"enthalpy_at_298_K_kJ_per_mol": {"ωB97M-V": 207.7, "PBE0-D3(BJ)": 213.3, "r²SCAN-D4": 215.2, "ωB97M(2)": 203.4, "CCSD(T)": 206.8}, "agreement": "They agree on its sign, and span 12 kJ/mol, or 6% of ωB97M-V's.", "the_same_in_plane_waves": {"rev-vdW-DF2": 194.4, "r²SCAN+rVV10": 217.8, "optB88-vdW": 195.8, "RPBE": 166.2}, "PBE0-D3(BJ)_entropy_at_298_K_and_1_bar_J_per_mol_K": 147}, "saddle": {"notes": "It's the lowest of 32 tries with the learned potential, refined in PBE0-D3(BJ). Only the potential's own saddle, which lies close by, was followed downhill to both sides. In ωB97M-V's enthalpy it lies below the separate products.", "over_the_molecule": {"enthalpy_at_298_K_kJ_per_mol": {"ωB97M-V": 206.4, "PBE0-D3(BJ)": 206.3, "r²SCAN-D4": 198.6, "ωB97M(2)": 207.6, "CCSD(T)": 211.6}, "agreement": "They agree on its sign, and span 13 kJ/mol, or 6% of ωB97M-V's.", "the_same_in_plane_waves": {"rev-vdW-DF2": 187.9, "r²SCAN+rVV10": 198.8, "optB88-vdW": 187.2, "RPBE": 186.5}, "PBE0-D3(BJ)_entropy_at_298_K_and_1_bar_J_per_mol_K": -10}, "in_PBE0-D3(BJ)": {"imaginary_wavenumber_cm⁻¹": 364, "breaking": [{"bond": "C–H", "length_Å": 2.197, "PBE0_order": 0.11}, {"bond": "Al–O", "length_Å": 2.005, "PBE0_order": 0.3}], "forming": [{"bond": "Al–H", "length_Å": 1.651, "PBE0_order": 0.68}], "atoms_Å": "Al 0.000 0.000 0.000; C 0.161 -0.388 -2.805; H 0.837 -1.108 -3.291; H -0.075 0.384 -3.553; H -0.767 -0.913 -2.567; N 0.740 0.180 -1.615; C 1.948 0.910 -1.886; H 2.344 1.355 -0.970; H 2.733 0.270 -2.317; H 1.781 1.730 -2.602; C -2.539 -0.972 1.022; H -1.913 -1.737 1.481; H -3.354 -1.487 0.490; H -3.008 -0.390 1.831; N -1.777 -0.148 0.125; C -2.596 0.839 -0.532; H -3.397 0.365 -1.119; H -3.082 1.526 0.178; H -2.001 1.443 -1.223; C 1.612 -1.250 1.381; H 1.850 -1.365 2.446; H 2.400 -0.848 0.733; H 0.930 0.819 1.092; O 0.555 -1.689 0.926"}}, "forward_rate_at_300_°C": {"log10_per_s_in_100_Pa_of_N2": {"ωB97M-V": -6.2, "PBE0-D3(BJ)": -6.2, "r²SCAN-D4": -5.5, "ωB97M(2)": -6.3, "CCSD(T)": -6.6}, "in_ωB97M-V": {"at_high_pressure": {"log10_per_s": -6.2, "Arrhenius_energy_kJ_per_mol": 212, "log10_of_the_prefactor_per_s": 13.2}, "log10_of_the_share_of_10_Pa_of_this_reactant_that_this_step_alone_would_split_at_equilibrium": -3.5}}}, {"reaction": "Al(N(CH3)2)2(CH3O) → Al(N(CH3)2)(CH3N)(CH3O) + CH3", "how": "a covalent bond breaks", "products_less_the_molecule": {"enthalpy_at_298_K_kJ_per_mol": {"ωB97M-V": 362.8, "PBE0-D3(BJ)": 353.1, "r²SCAN-D4": 326.3, "ωB97M(2)": 370.1, "CCSD(T)": 363.2}, "agreement": "They agree on its sign, and span 44 kJ/mol, or 12% of ωB97M-V's.", "the_same_in_plane_waves": {"rev-vdW-DF2": 356.0, "r²SCAN+rVV10": 328.7, "optB88-vdW": 347.3, "RPBE": 309.5}, "PBE0-D3(BJ)_entropy_at_298_K_and_1_bar_J_per_mol_K": 189}, "ceiling_on_the_forward_rate_at_300_°C": {"log10_per_s_in_100_Pa_of_N2": {"ωB97M-V": -13.3, "PBE0-D3(BJ)": -12.5, "r²SCAN-D4": -10.0, "ωB97M(2)": -14.0, "CCSD(T)": -13.4}, "in_ωB97M-V": {"at_high_pressure": {"log10_per_s": -13.3, "Arrhenius_energy_kJ_per_mol": 360, "log10_of_the_prefactor_per_s": 19.4}, "log10_of_the_share_of_10_Pa_of_this_reactant_that_this_step_alone_would_split_at_equilibrium": -9.7}}}, {"reaction": "Al(N(CH3)2)2(CH3O) → Al(N(CH3)2)(CH3O) + N(CH3)2", "how": "a ligand leaves the metal", "products_less_the_molecule": {"enthalpy_at_298_K_kJ_per_mol": {"ωB97M-V": 388.2, "PBE0-D3(BJ)": 356.8, "r²SCAN-D4": 346.2, "ωB97M(2)": 381.6, "CCSD(T)": 383.1}, "agreement": "They agree on its sign, and span 42 kJ/mol, or 11% of ωB97M-V's.", "the_same_in_plane_waves": {"rev-vdW-DF2": 350.2, "r²SCAN+rVV10": 347.8, "optB88-vdW": 352.4, "RPBE": 306.1}, "PBE0-D3(BJ)_entropy_at_298_K_and_1_bar_J_per_mol_K": 190}, "ceiling_on_the_forward_rate_at_300_°C": {"log10_per_s_in_100_Pa_of_N2": {"ωB97M-V": -15.6, "PBE0-D3(BJ)": -12.7, "r²SCAN-D4": -11.8, "ωB97M(2)": -15.0, "CCSD(T)": -15.1}, "in_ωB97M-V": {"at_high_pressure": {"log10_per_s": -15.6, "Arrhenius_energy_kJ_per_mol": 386, "log10_of_the_prefactor_per_s": 19.5}, "log10_of_the_share_of_10_Pa_of_this_reactant_that_this_step_alone_would_split_at_equilibrium": -10.7}}}, {"reaction": "Al(N(CH3)2)2(CH3O) → Al(N(CH3)2)2 + CH3O", "how": "a ligand leaves the metal", "products_less_the_molecule": {"enthalpy_at_298_K_kJ_per_mol": {"ωB97M-V": 483.9, "PBE0-D3(BJ)": 448.0, "r²SCAN-D4": 444.7, "ωB97M(2)": 477.1, "CCSD(T)": 482.8}, "agreement": "They agree on its sign, and span 39 kJ/mol, or 8% of ωB97M-V's.", "the_same_in_plane_waves": {"rev-vdW-DF2": 446.8, "r²SCAN+rVV10": 447.9, "optB88-vdW": 449.3, "RPBE": 406.5}, "spin–orbit_shift_within_those_kJ_per_mol (only degenerate radicals' and atoms' first-order lowering)": -0.8, "PBE0-D3(BJ)_entropy_at_298_K_and_1_bar_J_per_mol_K": 164}, "ceiling_on_the_forward_rate_at_300_°C": {"log10_per_s_in_100_Pa_of_N2": {"ωB97M-V": -25.4, "PBE0-D3(BJ)": -22.2, "r²SCAN-D4": -21.9, "ωB97M(2)": -24.8, "CCSD(T)": -25.3}, "in_ωB97M-V": {"at_high_pressure": {"log10_per_s": -25.4, "Arrhenius_energy_kJ_per_mol": 485, "log10_of_the_prefactor_per_s": 18.8}, "log10_of_the_share_of_10_Pa_of_this_reactant_that_this_step_alone_would_split_at_equilibrium": -15.6}}}], "these_channels_together": {"conditions": "10 Pa of the vapour in 100 Pa of N2. In ωB97M-V at 300 °C the fastest is Al(N(CH3)2)2(CH3O) → AlH(N(CH3)2)(CH3O) + CH3NCH2, which has the rate of its saddle. It's for single molecules, with no oligomer counted.", "fastest_of_them_at_300_°C": "the same in every method", "log10_of_the_forward_rate_per_s": {"100 °C": {"ωB97M-V": -12.1, "PBE0-D3(BJ)": -11.1, "r²SCAN-D4": -9.6, "ωB97M(2)": -12.6, "CCSD(T)": -12.5}, "200 °C": {"ωB97M-V": -6.8, "PBE0-D3(BJ)": -6.0, "r²SCAN-D4": -4.9, "ωB97M(2)": -7.2, "CCSD(T)": -7.1}, "300 °C": {"ωB97M-V": -3.3, "PBE0-D3(BJ)": -2.7, "r²SCAN-D4": -1.7, "ωB97M(2)": -3.7, "CCSD(T)": -3.6}, "400 °C": {"ωB97M-V": -0.9, "PBE0-D3(BJ)": -0.4, "r²SCAN-D4": 0.5, "ωB97M(2)": -1.2, "CCSD(T)": -1.1}}, "spread_across_methods_in_powers_of_ten": {"100 °C": 3.0, "200 °C": 2.3, "300 °C": 1.9, "400 °C": 1.6}, "°C_at_which_the_forward_rate_reaches_0.01_per_s": {"ωB97M-V": 350, "PBE0-D3(BJ)": 325, "r²SCAN-D4": 290, "ωB97M(2)": 365, "CCSD(T)": 360}, "°C_at_which_Al(N(CH3)2)2(CH3O) → AlH(N(CH3)2)(CH3O) + CH3NCH2_alone_would_split_1%_of_10_Pa_of_its_reactant_at_equilibrium": {"ωB97M-V": 230, "PBE0-D3(BJ)": 255, "r²SCAN-D4": 240, "ωB97M(2)": 220, "CCSD(T)": 220}}, "species": [{"species": "Al(N(CH3)2)2(CH3O)", "spin_in_ωB97M-V": "singlet", "in_PBE0-D3(BJ)": {"ligands": [{"ligand": "N(CH3)2", "count": 2, "distances_Å": {"Al–N": [1.774]}, "summed_bond_order": 0.84, "intrinsic_charge_e": -0.4}, {"ligand": "CH3O", "count": 1, "distances_Å": {"Al–O": [1.69]}, "summed_bond_order": 0.77, "intrinsic_charge_e": -0.5}], "centre's_charge_e": {"intrinsic": 1.29, "Bader": 2.46}, "dipole_moment_D": 0.92, "highest_filled_level_eV": -5.96, "orbital_gap_eV": 5.62, "zero_point_energy_kJ_per_mol": 543.5, "entropy_at_298_K_J_per_mol_K": 482, "atoms_Å": "Al 0.000 0.000 0.000; C 0.210 0.253 -2.842; H 0.812 -0.402 -3.489; H 0.124 1.222 -3.356; H -0.790 -0.181 -2.781; N 0.801 0.385 -1.535; C 2.154 0.880 -1.602; H 2.588 0.975 -0.604; H 2.805 0.211 -2.184; H 2.202 1.870 -2.077; C -2.389 -0.654 1.337; H -1.641 -1.058 2.021; H -3.059 -1.474 1.042; H -2.995 0.073 1.897; N -1.758 -0.042 0.192; C -2.715 0.545 -0.709; H -3.385 -0.208 -1.148; H -3.351 1.279 -0.193; H -2.218 1.067 -1.529; C 2.211 -0.765 1.642; H 2.208 -1.553 2.401; H 2.714 -1.161 0.752; H 2.815 0.065 2.026; O 0.907 -0.349 1.383"}}, {"species": "Al(N(CH3)2)(CH3O)", "spin_in_ωB97M-V": "doublet", "in_PBE0-D3(BJ)": {"ligands": [{"ligand": "N(CH3)2", "count": 1, "distances_Å": {"Al–N": [1.778]}, "summed_bond_order": 0.94, "intrinsic_charge_e": -0.37}, {"ligand": "CH3O", "count": 1, "distances_Å": {"Al–O": [1.695]}, "summed_bond_order": 0.83, "intrinsic_charge_e": -0.49}], "centre's_charge_e": {"intrinsic": 0.87, "Bader": 1.65}, "atoms_Å": "Al 0.000 0.000 0.000; C -0.267 -2.684 -0.906; H 0.441 -3.170 -1.592; H -1.230 -3.201 -1.013; H 0.089 -2.856 0.113; N -0.387 -1.274 -1.178; C -0.853 -1.001 -2.518; H -1.843 -1.444 -2.695; H -0.170 -1.416 -3.272; H -0.929 0.074 -2.686; C -0.055 2.884 -0.042; H 0.312 2.894 0.990; H 0.654 3.446 -0.657; H -1.013 3.412 -0.064; O -0.207 1.592 -0.545"}}, {"species": "N(CH3)2", "spin_in_ωB97M-V": "doublet", "in_PBE0-D3(BJ)": {"bond_lengths_Å": {"C–H": [1.09, 1.1], "C–N": [1.43]}, "atoms_Å": "C 0.000 0.000 0.000; H 0.303 0.885 -0.580; H 0.842 -0.690 0.051; H -0.813 -0.475 -0.570; N -0.434 0.366 1.310; C -1.540 1.269 1.267; H -2.394 0.826 0.733; H -1.858 1.538 2.274; H -1.280 2.189 0.720"}}, {"species": "Al(N(CH3)2)2", "spin_in_ωB97M-V": "doublet", "in_PBE0-D3(BJ)": {"ligands": [{"ligand": "N(CH3)2", "count": 2, "distances_Å": {"Al–N": [1.789]}, "summed_bond_order": 0.92, "intrinsic_charge_e": -0.38}], "centre's_charge_e": {"intrinsic": 0.76, "Bader": 1.62}, "atoms_Å": "Al 0.000 0.000 0.000; C -2.365 0.733 1.446; H -3.375 0.369 1.206; H -2.200 1.654 0.884; H -2.362 0.993 2.514; N -1.354 -0.249 1.142; C -1.490 -1.437 1.948; H -0.691 -2.150 1.729; H -1.446 -1.208 3.022; H -2.447 -1.946 1.763; C 0.956 1.771 -2.008; H 1.896 1.406 -1.586; H 0.951 1.518 -3.077; H 0.963 2.867 -1.933; N -0.173 1.197 -1.318; C -1.429 1.620 -1.886; H -1.481 1.390 -2.959; H -1.581 2.704 -1.780; H -2.268 1.117 -1.402"}}, {"species": "CH3O", "spin_in_ωB97M-V": "doublet", "in_PBE0-D3(BJ)": {"bond_lengths_Å": {"C–H": [1.1, 1.11], "C–O": [1.35]}, "atoms_Å": "C 0.000 0.000 0.000; H 0.442 -0.913 -0.423; H -1.065 0.090 -0.254; H 0.047 -0.116 1.100; O 0.713 1.119 -0.273"}}, {"species": "Al(N(CH3)2)(CH3N)(CH3O)", "spin_in_ωB97M-V": "doublet", "in_PBE0-D3(BJ)": {"ligands": [{"ligand": "CH3N", "count": 1, "distances_Å": {"Al–N": [1.77]}, "summed_bond_order": 0.89, "intrinsic_charge_e": -0.4}, {"ligand": "N(CH3)2", "count": 1, "distances_Å": {"Al–N": [1.764]}, "summed_bond_order": 0.86, "intrinsic_charge_e": -0.39}, {"ligand": "CH3O", "count": 1, "distances_Å": {"Al–O": [1.687]}, "summed_bond_order": 0.77, "intrinsic_charge_e": -0.5}], "centre's_charge_e": {"intrinsic": 1.3, "Bader": 2.46}, "atoms_Å": "Al 0.000 0.000 0.000; C 2.137 -2.016 -0.845; H 2.965 -1.389 -1.221; H 2.063 -2.868 -1.532; H 2.473 -2.373 0.139; N 0.980 -1.232 -0.809; C -2.159 0.488 1.767; H -3.196 0.199 1.545; H -2.064 0.541 2.861; H -1.998 1.491 1.368; N -1.216 -0.443 1.198; C -1.385 -1.785 1.693; H -2.388 -2.177 1.470; H -0.660 -2.463 1.237; H -1.251 -1.837 2.783; C 0.857 2.311 -1.407; H 1.490 1.647 -2.009; H 0.201 2.857 -2.092; H 1.507 3.040 -0.914; O 0.097 1.620 -0.463"}}, {"species": "CH3", "spin_in_ωB97M-V": "doublet", "in_PBE0-D3(BJ)": {"bond_lengths_Å": {"C–H": [1.08]}, "atoms_Å": "C 0.000 0.000 0.000; H 0.208 0.568 0.894; H -0.318 -1.029 0.076; H 0.110 0.460 -0.970"}}, {"species": "AlH(N(CH3)2)(CH3O)", "spin_in_ωB97M-V": "singlet", "in_PBE0-D3(BJ)": {"ligands": [{"ligand": "N(CH3)2", "count": 1, "distances_Å": {"Al–N": [1.765]}, "summed_bond_order": 0.92, "intrinsic_charge_e": -0.38}, {"ligand": "CH3O", "count": 1, "distances_Å": {"Al–O": [1.689]}, "summed_bond_order": 0.79, "intrinsic_charge_e": -0.5}, {"ligand": "H", "count": 1, "distances_Å": {"Al–H": [1.577]}, "summed_bond_order": 0.89, "intrinsic_charge_e": -0.24}], "centre's_charge_e": {"intrinsic": 1.12, "Bader": 2.38}, "atoms_Å": "Al 0.000 0.000 0.000; C -1.998 1.488 -1.330; H -2.333 2.486 -1.013; H -2.217 1.398 -2.403; H -2.611 0.752 -0.804; N -0.599 1.284 -1.053; C 0.250 2.236 -1.726; H 0.131 2.181 -2.817; H 1.299 2.048 -1.492; H 0.016 3.267 -1.427; C 2.515 -0.935 0.943; H 3.097 -0.351 1.663; H 1.967 -1.705 1.499; H 3.219 -1.440 0.275; O 1.673 -0.096 0.211; H -0.995 -1.001 0.704"}}, {"species": "CH3NCH2", "spin_in_ωB97M-V": "singlet", "in_PBE0-D3(BJ)": {"bond_lengths_Å": {"C–H": [1.09, 1.1], "C–N": [1.26, 1.44]}, "atoms_Å": "C 0.000 0.000 0.000; H 0.490 0.944 -0.275; H -1.029 0.052 0.350; N 0.572 -1.117 -0.072; C 1.933 -1.149 -0.540; H 2.561 -1.608 0.227; H 1.991 -1.792 -1.421; H 2.336 -0.158 -0.790"}}, {"species": "AlH(N(CH3)2)2", "spin_in_ωB97M-V": "singlet", "in_PBE0-D3(BJ)": {"ligands": [{"ligand": "N(CH3)2", "count": 2, "distances_Å": {"Al–N": [1.776]}, "summed_bond_order": 0.9, "intrinsic_charge_e": -0.38}, {"ligand": "H", "count": 1, "distances_Å": {"Al–H": [1.579]}, "summed_bond_order": 0.91, "intrinsic_charge_e": -0.23}], "centre's_charge_e": {"intrinsic": 1.0, "Bader": 2.35}, "atoms_Å": "Al 0.000 0.000 0.000; C -2.320 -1.130 1.090; H -3.334 -0.896 0.737; H -2.369 -2.107 1.593; H -2.052 -0.385 1.843; N -1.364 -1.138 0.010; C -1.663 -2.151 -0.969; H -0.884 -2.208 -1.730; H -1.736 -3.144 -0.501; H -2.620 -1.966 -1.478; C 0.693 -0.020 -2.802; H 0.724 0.871 -3.445; H 1.410 -0.742 -3.220; H -0.305 -0.449 -2.891; N 0.997 0.317 -1.435; C 2.264 0.998 -1.315; H 2.456 1.284 -0.277; H 3.100 0.367 -1.646; H 2.288 1.914 -1.922; H 0.344 0.770 1.335"}}, {"species": "HCHO", "spin_in_ωB97M-V": "singlet", "in_PBE0-D3(BJ)": {"bond_lengths_Å": {"C–H": [1.11], "C–O": [1.2]}, "atoms_Å": "C 0.000 0.000 0.000; H -0.018 0.589 0.937; H -0.346 -1.049 0.077; O 0.372 0.470 -1.035"}}], "relaxed_again_in_plane_waves": {"method": "From the same search, relaxed in rev-vdW-DF2 with the spin held, and with vibrations by finite differences. Its entropy is harmonic, at 1 bar, with softer modes raised to 50 cm⁻¹.", "species": [{"species": "Al(N(CH3)2)2(CH3O)", "in_rev-vdW-DF2": {"spin": "singlet", "entropy_at_298_K_J_per_mol_K": 497, "wavenumbers_cm⁻¹_(imaginary_as_negative)": "52 58 72 82 104 112 138 162 176 232 238 246 254 268 283 305 338 382 526 696 734 988 992 1058 1059 1084 1085 1124 1130 1131 1150 1158 1165 1174 1266 1275 1397 1401 1420 1425 1426 1428 1433 1439 1441 1450 1454 1455 1456 1474 1474 2854 2855 2859 2863 2877 2878 2887 2888 2890 2938 2953 2998 2999 3006 3009"}}]}, "run_times": ["search over shapes, conformers and spins, with the learned potential OrbMol-v2, 11 runs (4 to 24 atoms): 10 to 217 s each on 4 vCPUs (AMD EPYC, Intel Xeon).", "rev-vdW-DF2 relaxations and vibrations in plane waves, in the DFT code (24 atoms): 1,825 s on 8 vCPUs (AMD EPYC).", "single points in four functionals in plane waves, in the DFT code, in which at least one calculation stopped for want of memory, 4 runs (20 to 24 atoms): 75 to 117 s each on 8 vCPUs (AMD EPYC).", "single points in four functionals in plane waves, in the DFT code, 4 runs (20 to 24 atoms): 77 to 126 s each on 16 vCPUs (AMD EPYC).", "PBE0-D3(BJ) relaxations and vibrations, in the DFT code, 5 runs (16 to 24 atoms): 94 to 470 s each on 8 vCPUs (AMD EPYC).", "single points in four functionals, with PBE0's charges and bond orders, in the DFT code, 7 runs (16 to 24 atoms): 71 to 175 s each on 8 vCPUs (AMD EPYC).", "survey of the ways to fall apart, with the learned potential OrbMol-v2 (24 atoms): 138 s on 4 vCPUs (AMD EPYC).", "CCSD(T) in a triple-zeta basis, and MP2 in a quadruple-zeta one, in the DFT code, 4 runs (20 to 24 atoms): 293 to 1,457 s each on 32 vCPUs (AMD EPYC).", "PBE0-D3(BJ) relaxations and vibrations, in the DFT code, 6 runs (4 to 15 atoms): 8 to 185 s each on 4 vCPUs (AMD EPYC).", "single points in four functionals, with PBE0's charges and bond orders, in the DFT code, 6 runs (4 to 15 atoms): 8 to 101 s each on 4 vCPUs (AMD EPYC).", "CCSD(T) in a triple-zeta basis, and MP2 in a quadruple-zeta one, in the DFT code, 4 runs (15 to 20 atoms): 80 to 1,094 s each on 16 vCPUs (AMD EPYC).", "single points in four functionals in plane waves, in the DFT code, 10 runs (4 to 24 atoms): 43 to 302 s each on 8 vCPUs (AMD EPYC).", "CCSD(T) in a triple-zeta basis, and MP2 in a quadruple-zeta one, in the DFT code, 2 runs (8 to 9 atoms): 12 to 25 s each on 8 vCPUs (AMD EPYC).", "CCSD(T) in a triple-zeta basis, and MP2 in a quadruple-zeta one, in the DFT code, 3 runs (4 to 5 atoms): 4 to 20 s each on 4 vCPUs (AMD EPYC).", "CCSD(T) in a triple-zeta basis, and MP2 in a quadruple-zeta one, in the DFT code, in which at least one calculation stopped for want of memory (20 atoms): 297 s on 16 vCPUs (AMD EPYC).", "search for a saddle point, with the learned potential OrbMol-v2, 6 runs (24 atoms): 462 to 765 s each on 4 vCPUs (AMD EPYC).", "PBE0-D3(BJ) saddle search and vibrations, in the DFT code, 2 runs (24 atoms): 121 to 136 s each on 8 vCPUs (AMD EPYC)."]}